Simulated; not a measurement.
{"formula": "Gd3Al4AmO12", "space_group": "Pm", "property": "magnetic ordering temperature, exchange couplings and magnons", "method": {"name": "r²SCAN fit to collinear orders' energies, with a classical Monte Carlo", "program": "The DFT code and UppASD 6.0.2", "known_error": "Our tests had too few crystals with such spins to give its error."}, "notes": ["These values belong to the calculated collinear order, which may well not be the real one, and another order would have others.", "The couplings are from the energies of collinear orders, with the relaxed crystal held. 37 runs were made, in cells of up to 40 atoms. The k-meshes have 48 to 96 points.", "The Curie–Weiss temperature is much rougher than an ordering temperature, and can have the wrong sign where couplings compete.", "The model leaves out the spins' dipolar energy, which matters where they order at a few kelvin.", "An element's sites are numbered as they come in the structure.", "The remaining notes are on the crystal's structure and ground state.", "Nearly all the compounds of Am from which the hull is built are copies of like elements' compounds, so a missing competing phase is likelier than usual.", "A partly filled 5f shell has several states in r²SCAN, and a calculation can end in one that is up to 0.1 eV per atom above the lowest, with another gap and another ranking of the magnetic orders. In our tests against measurement, r²SCAN bound trivalent americium too weakly, by about 0.8 eV for each Am atom, and tetravalent by 0.4. So it can make americium divalent where it really isn't.", "The ground state's moments on americium are the spins alone, without the orbital moments that spin–orbit coupling brings. In trivalent americium, the usual kind, the orbital moment cancels the spin, so americium may really have no moment.", "r²SCAN puts the filled 5f levels of americium too high and the empty ones too low, so the real gap may be much wider than r²SCAN's, as it was by 1.5 to 2 eV in our tests of three dioxides.", "With spin–orbit coupling a gap in r²SCAN is usually too narrow, so it needn't be nearer the real one than the gap without.", "r²SCAN can choose the wrong magnetic order, or give one to a crystal that really has none."], "caution": "The crystal's structure or ground state is in some doubt; see the notes after the results.", "structure": {"cell": {"a": 5.26, "b": 7.477, "c": 5.302, "beta": 89.88}, "sites": [["Gd", "1a", 0, 0, 0], ["Gd", "1a", 0.486, 0, 0.4965], ["Gd", "1b", 0.4989, 0.5, 0.4244], ["Al", "2c", 0.4921, 0.2484, 0.9596], ["Al", "2c", 0.9911, 0.2489, 0.4615], ["Am", "1b", 0.9857, 0.5, 0.9336], ["O", "1a", 0.5625, 0, 0.9416], ["O", "1a", 0.9218, 0, 0.4499], ["O", "1b", 0.0609, 0.5, 0.4626], ["O", "1b", 0.4308, 0.5, 0.9785], ["O", "2c", 0.2062, 0.2141, 0.7458], ["O", "2c", 0.2754, 0.2103, 0.2443], ["O", "2c", 0.7036, 0.2866, 0.6716], ["O", "2c", 0.7747, 0.2805, 0.176]], "relaxed_in": "r²SCAN", "starting_structure": "a guess, made by putting other elements into another crystal's structure, with its cell estimated from like compounds, by learned potentials and a fit to DFT's volumes"}, "values": {"curie_temperature_K": null}, "ground_state": {"method": "r²SCAN", "program": "dft", "energy_above_hull_meV_per_atom": 5, "magnetic_order": "ferrimagnetic", "kind_of_order_is_decided_in_this_method": false}, "notes_on_the_results": {"notes": ["Because of the f moments of Am, none of the figures below is given as a value.", "They are fitted to E = −Σ J e·e over pairs of unit vectors, so a positive J favours parallel spins. There are 23 couplings, out to 5.5 Å, which take in those of longer bonds. Of the couplings, 9 are too small to tell from none, and taken as none. The fit has no separate term for one bond within that reach, at 5.46 Å, so its coupling is either missing or taken in by others. The fit misses the energies by 0.08 meV per spin, where those energies span 4.4 meV per spin. So large a misfit could hide weak couplings that matter, so the results are rough. The spins are Gd1 7.0, Gd2 7.0, Gd3 7.0 and Am 6.0 μB, by the orders' net moments. Spin–orbit coupling is left out, and the functional describes the f moments of Am badly, so what follows may be far from the truth.", "The chief couplings in meV, each with the first atom's number of such neighbours and how their spins lie: Gd3–Am −0.52 (1 at 3.65 Å, opposed), −1.28 (1 at 3.72 Å, opposed), −0.64 (1 at 3.75 Å, opposed), −0.65 (1 at 3.81 Å, opposed); Gd1–Gd2 −0.49 (1 at 3.67 Å, opposed), −0.44 (1 at 3.69 Å, opposed), −0.20 (1 at 3.77 Å, opposed), −0.20 (1 at 3.80 Å, opposed); Gd1–Am −0.95 (2 at 3.76 Å, opposed); Gd2–Gd3 −0.38 (2 at 3.76 Å, opposed); Gd2–Am +0.11 (2 at 5.12 Å, parallel), +0.17 (2 at 5.46 Å, parallel); Am–Am +1.71 (2 at 5.26 Å, parallel), +1.24 (2 at 5.30 Å, parallel).", "All of one atom's couplings add up to: Gd1 +3.22, Gd2 +2.63, Gd3 +3.86, Am +11.5 meV. In such a sum each counts as positive where it favours this order. In the model, parallel spins lie 3.5 meV per spin above this order, with the structure held.", "In the model this order is stable against every small turn, so no spiral, canting or other order lies lower.", "In a classical Monte Carlo (UppASD) it orders at 19 K, against 30 K in mean field. Near its ordering temperature its more weakly coupled spins have lost most of their order, which loosens the ties among the rest. So that temperature is from a second Monte Carlo, on a larger sample that is shaped for the stiffness left there. It is only an estimate, and may be the temperature at which the order spreads across one of that sample's layers. The Curie–Weiss temperature is −7.7 K for these classical spins. In a ferrimagnet the Curie–Weiss temperature describes only the susceptibility far above the transition, and says little about the transition itself.", "Magnons, by UppASD's linear spin-wave theory without anisotropy: their band is 5.8 meV wide, and the long waves' energy doesn't go as the square of their wavevector, so no stiffness is given for them.", "With the same couplings, quantum spins that all had one S would have mean-field and Curie–Weiss temperatures (S + 1)/S times as large as these classical ones. But the model's moments differ in size, and if the real spins do too, no such factor holds.", "The remaining notes are on the crystal's structure and ground state.", "The magnetic order is undecided, since the lowest states are too close to rank with confidence.", "The gap depends on the order: in r²SCAN and on the same k-points, another state, with opposed spins and no net moment, has a gap that is 0.05 eV wider."]}, "run_times": {"this_property": ["r²SCAN single point, 37 runs (spin-polarised): from 22 s (20 atoms, 96 k-points) to 4.8 min (40 atoms, 48 k-points) on 16 vCPUs, summing to 66 min.", "UppASD, classical Heisenberg Monte Carlo temperature scan with the model's ground state and spin waves (4 spins and 18 couplings per cell, supercells of some thousands of spins): 15 s on 16 vCPUs (Intel Xeon).", "UppASD, classical Heisenberg Monte Carlo temperature scan on a larger sample (a supercell of some tens of thousands of spins): 90 s on 16 vCPUs (Intel Xeon).", "Together these used 18 vCPU-hours."]}}